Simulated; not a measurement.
{"property": "binding of a point defect to a dislocation", "host": "Si", "host_structure": "diamond-cubic", "dislocation": "90° Shockley partial", "burgers_vector": "1/6⟨112⟩, 2.22 Å long", "line": "⟨110⟩", "glide_plane": "{111}", "form": "glide set, with the single-period reconstruction, which in r²SCAN lies 0.06 eV/Å above the lowest form found", "defect": "Co in place of Si", "series": ["Substitutes for Si, and its vacancy, at the 90° Shockley partial (single period) in Si, by defect", "Co in place of Si at the dislocations of Si, by dislocation", "Substitutional Co at the 90° Shockley partial (single period) in diamond-cubic elements, by host"], "definition": "The defect's energy in the perfect crystal less that at its best place found at the core, each over the same cell without it, so that a positive value means attraction. The defect is defined by the atoms added and removed, and may take any shape. The main value has the Fermi level at the middle of each method's own gap, and on each side the charge that HSE06 makes stable there, among those found. The cores' own bands keep their filling.", "cell": "A periodic cell of 576 atoms, 15.4 Å long along the line, has two straight dislocations of opposite sign, joined by a ribbon of intrinsic stacking fault. Each lies 19 Å from the nearest other, and the cell was strained to cancel its mean stress, except along the line. One dislocation takes the defect.", "method": "Plane-wave PAW DFT in our DFT code, at 0 K, with no vibrations or spin–orbit coupling. Every run has a cutoff of 330 eV (the middle of its fade, and below the program's default for many elements) and Gaussian smearing of 0.01 eV. r²SCAN relaxed the structures, at its own lattice. The values in HSE06 and a dielectric-dependent r²SCAN hybrid (8.5% exact exchange, which is 1/ε∞ in r²SCAN) are single points on those. Each supercell's energy follows our DFT code's search for lower electronic states, magnetic ones included. The reference is a perfect supercell of 576 atoms with the same length along the line. Forces are under 0.02 eV/Å, at the k-point (¼, ¼, ¼). Charged cells have Kumagai and Oba's correction, with r²SCAN's static permittivity (a mean of 11.7), and the two cells are aligned by the potential at the atoms farthest from the cores. A charge counts only where our own test finds its carriers bound to the defect, and not spread through the cell or along a core. A carrier that only a hybrid's own relaxation would trap is missed.", "search": "At the core the learned potential PET-OMat made 64 relaxations, from unlike sites and from random leaps. At each charge of the main search another learned potential relaxed 44 starts. DFT relaxed 14 structures: the lowest of those and some sites picked for their strain or bonding, and at other charges its own lowest and some with a bond opened. The perfect crystal was searched likewise, with 10 in DFT. At the charge −1 at the core, HSE06 was also run on a structure of higher spin (4 Si at 2.23–2.33 Å, 1.2 Å from the core's middle), which in r²SCAN has 2 μB and lies 0.26 eV above the best. Each hybrid that ran at that charge takes the lower of the two, which in HSE06 is that structure.", "known_errors": "This kind of calculation missed its small check against measurements. In Si, r²SCAN binds neutral O 44% and neutral B 90% more strongly than measured, and neutral Au 53% more weakly, though measurements average over sites. A weaker check of sites, mostly against images of nitride alloys, passed with 9 of 10: in eight cases in GaN, AlN and diamond (four from one experiment) r²SCAN puts the solute on the observed side of the core, as its size alone would, and in GaN it picks the dislocation that gathers more Al, but not the one that gathers more Mg. Binding energies in other hosts, and the charge levels, are unchecked. In 15 repeats, a cell with 1.8 times the atoms changed r²SCAN's binding by 0.025 eV (3%) on average, and by up to 0.08 eV (20%) for a charged dopant in GaAs. In 5, a longer line changed it by 0.016 eV (1%) on average. In 29 random cases, two searches from different seeds, one twice as wide and neither with exchanges of atoms, gave main values within 0.05 eV in 25. For a vacancy and an interstitial in SiC they differed by 0.6 and 0.7 eV (19 and 66%). In 6 cases the energy at some charge differed by over 0.1 eV, so the other charges and the levels are less sure. On 67 bindings in 14 semiconductors, r²SCAN in VASP differed by 0.024 eV (2%) on average, and at most by 0.18 eV (43%), for Cu in InP. That leaves out five in which VASP ended in another spin state, and those in which it gave no value. In 58 tests of r²SCAN, PBEsol and RPBE on small cells, these settings gave forces within 0.5% of those at 600 eV with the default cores.", "doubts": ["Some of these results are doubtful; see the notes after them."], "charge": {"at_the_core": 0, "in_the_perfect_crystal": -1}, "binding_energy_eV": {"r²SCAN": 1.19, "HSE06": 1.47, "dielectric-dependent r²SCAN hybrid": 1.32}, "agreement": "All find attraction. They span 0.28 eV, or 21% of their mean size.", "by_charge": {"+1": {"r²SCAN at the core": "leaves holes in a band", "r²SCAN in the perfect crystal": "4 Si at 2.25 Å, 0.0 μB"}, "0": {"r²SCAN at the core": "4 Si at 2.22–2.36 Å, 1.0 μB", "r²SCAN in the perfect crystal": "4 Si at 2.24–2.25 Å, 1.0 μB", "binding_eV": {"r²SCAN": 1.09, "HSE06": 1.54}}, "−1": {"r²SCAN at the core": "4 Si at 2.18–2.28 Å, 0.0 μB", "r²SCAN in the perfect crystal": "4 Si at 2.25–2.26 Å, 2.0 μB", "binding_eV": {"r²SCAN": 1.37, "HSE06": 1.41}}, "−2": {"r²SCAN at the core": "not calculated", "r²SCAN in the perfect crystal": "4 Si at 2.25 Å, 3.0 μB, and metastable, as freeing carriers to a band gains 0.07 eV"}}, "charge_levels": {"about": "Transitions between the charges that count, in eV above the perfect crystal's valence edge, so with no shallow, hydrogen-like ones. HSE06 has only the charges that r²SCAN makes stable, or nearly so, in or near its gap, at the core or in the crystal. The core's are given only within the window in which the clean core stays neutral, as judged by the clean array's bands and by opening a bond to trap two carriers.", "r²SCAN": {"crystal's_gap": 0.77, "in_the_perfect_crystal": {"+1/0": 0.19, "0/−1": 0.49}, "window": [0.08, 0.59], "at_the_core": {"0/−1": 0.21}, "binding_eV_with_the_Fermi_level_at_the_window's_ends": [0.98, 1.37]}, "HSE06": {"crystal's_gap": 1.15, "in_the_perfect_crystal": {"+1/0": 0.19, "0/−1": 0.5, "−1/−2": 0.93}, "window": [0.1, 0.98], "at_the_core": {"0/−1": 0.64}, "binding_eV_with_the_Fermi_level_at_the_window's_ends": [1.45, 1.36]}}, "by_place": {"about": "r²SCAN's binding at each unlike place that it relaxed, with the charge 0 there and in the perfect crystal.", "columns": ["x from the core's middle (Å)", "y", "the clean site's volume (% over the crystal's)", "nearest atoms", "binding (eV)"], "rows": [[1.1, -0.3, -1.2, "4 Si at 2.22–2.36 Å", 1.09], [-0.6, -0.3, 0.0, "5 Si at 2.29–2.64 Å", 1.05], [-1.6, 0.1, 1.1, "5 Si at 2.15–2.64 Å", 0.96], [2.7, -0.6, -1.2, "4 Si at 2.24–2.31 Å", 0.71], [-0.5, -3.6, -6.1, "4 Si at 2.19–2.25 Å", 0.42], [-8.3, 10.0, 0.0, "4 Si at 2.24–2.25 Å", 0.08, "between the dislocations"], [0.6, 3.4, 6.3, "4 Si at 2.27–2.36 Å", -0.02]]}, "structures_in_r²SCAN": {"about": "Of the main states. Atoms are given in Å from the guest, with z along the line, and at the core y normal to {111}. The crystal's nearest neighbours are 2.36 Å apart. A Löwdin charge depends on its basis, and suits only a comparison of the two places.", "clean_core": {"period_ang": 3.85, "in_7.70_ang_of_line": {"rings_of_3_4_5_or_7_atoms": {"5": 2, "7": 6}, "atoms_without_their_four_usual_neighbours": {}}, "shortest_and_longest_bonds_ang": {"Si–Si": [2.31, 2.45]}, "least_and_greatest_bond_angle_deg": [97, 134]}, "at_the_core": {"ang_from_the_core's_middle": 1.2, "side": "level with its middle", "clean_site's_Voronoi_volume_percent_over_the_crystal's": -1.2, "clean_site's_neighbours": {"Si": 4}, "electron's_potential_energy_at_the_clean_site_over_the_far_atoms'_eV": -0.08, "nearest_atoms": "4 Si at 2.22–2.36 Å", "ang_off_its_site": 0.26, "host_atoms_that_moved_over_0.3_bonds": 0, "Lowdin_charge_e": 0.59, "moment_added_to_the_cell_muB": 1.0, "guest's_Hirshfeld_moment_muB": 1.19, "atoms": ["Co 0.00 0.00 0.00", "Si 0.78 0.64 1.98", "Si 1.19 0.58 -1.88", "Si 0.56 -2.21 -0.37", "Si -1.99 -0.19 1.25", "Si -2.94 0.70 -0.74", "Si 0.66 3.03 1.59", "Si -2.08 -0.20 -2.83", "Si -1.52 -3.24 -0.52", "Si 3.21 -0.04 1.71", "Si 0.73 2.97 -2.23", "Si 0.16 -0.22 -3.78", "Si -2.55 -2.46 1.41", "Si 1.58 -3.14 1.55", "Si -0.49 3.80 -0.37", "Si 3.46 -0.03 -2.13", "Si 0.05 -0.21 4.07", "Si -2.80 3.07 -0.50", "Si 1.62 -3.21 -2.23"]}, "in_the_perfect_crystal": {"nearest_atoms": "4 Si at 2.25–2.26 Å", "ang_off_its_site": 0.01, "host_atoms_that_moved_over_0.3_bonds": 0, "Lowdin_charge_e": 0.56, "moment_added_to_the_cell_muB": 2.0, "guest's_Hirshfeld_moment_muB": 1.35, "charge_correction_eV": 0.06, "atoms": ["Co 0.00 0.00 0.00", "Si -0.05 2.25 -0.10", "Si 1.13 -0.68 -1.83", "Si -2.14 -0.69 0.07", "Si 1.05 -0.82 1.82", "Si 1.12 -3.06 -1.90", "Si -2.20 -3.07 0.02", "Si -1.10 3.10 1.86", "Si 2.17 3.11 -0.03", "Si 3.29 -0.02 1.90", "Si 0.01 -0.02 3.79", "Si -3.31 0.02 -1.88", "Si 0.02 0.02 -3.81", "Si 1.12 -3.15 1.95", "Si -3.37 0.01 1.94", "Si 3.36 0.01 -1.95", "Si -1.12 3.18 -1.96"]}}, "notes_on_the_results": {"doubts": ["With the guest replaced by Si again, the dislocation relaxed up to 0.42 eV below the clean cell in r²SCAN. In every method such a fall is taken off the binding of each state whose core has changed in that way, which the main one's hasn't. A state that is only about halfway there is unsure by the whole fall, and a level includes any difference between its two charges' falls.", "Our DFT code warned of changed_orbitals in r²SCAN."]}, "run_times": ["r²SCAN relaxation of the host alone in the dipole's cell, with a search for lower electronic states, in our DFT code (576 atoms): 340 s on 32 vCPUs (AMD EPYC).", "a search of a defect's sites and shapes, with the learned potential PET-OMat, 2 runs (576 atoms): 178 to 244 s each on 16 vCPUs (AMD EPYC, Intel Xeon).", "r²SCAN relaxation of the defect in the dipole's cell, with a search for lower electronic states, in our DFT code, 14 runs (576 atoms): 53 to 114 s each on one H100.", "relaxations with a learned potential, and not DFT, 7 runs (576 atoms): 4 to 11 s each on one shared H100.", "r²SCAN relaxation of the host after the guest has left, in the dipole's cell, with a search for lower electronic states, in our DFT code, 2 runs (576 atoms): 26 to 32 s each on one H100.", "HSE06 single point of the defect in the dipole's cell, with a search for lower electronic states, in our DFT code, 3 runs (576 atoms): 147 to 245 s each on one H100.", "HSE06 single point of the host alone in the dipole's cell, with a search for lower electronic states, in our DFT code (576 atoms): 47 s on one H200.", "r²SCAN relaxation of carriers that the clean core traps, in the dipole's cell, with a search for lower electronic states, in our DFT code, 2 runs (576 atoms): 328 to 1,663 s each on 32 vCPUs (AMD EPYC).", "dielectric-dependent r²SCAN hybrid single point of the defect in the dipole's cell, with a search for lower electronic states, in our DFT code (576 atoms): 148 s on one H100.", "dielectric-dependent r²SCAN hybrid single point of the host alone in the dipole's cell, with a search for lower electronic states, in our DFT code (576 atoms): 59 s on one H200.", "r²SCAN relaxation of the host alone in the perfect supercell, with a search for lower electronic states, in our DFT code (576 atoms): 321 s on 32 vCPUs (AMD EPYC).", "r²SCAN relaxation of the defect in the perfect supercell, with a search for lower electronic states, in our DFT code, 4 runs (576 atoms): 687 to 1,013 s each on 32 vCPUs (AMD EPYC).", "r²SCAN relaxation of the defect in the perfect supercell, with a search for lower electronic states, in our DFT code, 6 runs (576 atoms): 49 to 105 s each on one H100.", "HSE06 single point of the defect in the perfect supercell, with a search for lower electronic states, in our DFT code, 4 runs (576 atoms): 67 to 84 s each on one H200.", "HSE06 single point of the host alone in the perfect supercell, with a search for lower electronic states, in our DFT code (576 atoms): 47 s on one H100.", "dielectric-dependent r²SCAN hybrid single point of the defect in the perfect supercell, with a search for lower electronic states, in our DFT code (576 atoms): 79 s on one H200.", "dielectric-dependent r²SCAN hybrid single point of the host alone in the perfect supercell, with a search for lower electronic states, in our DFT code (576 atoms): 56 s on one H200."]}